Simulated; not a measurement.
{"formula": "YbSi2O2N2", "space_group": "P1", "property": "refractive index and optical absorption", "method": {"name": "r²SCAN by independent particles, moved to HSE06's gap, without excitons, local fields, phonons or spin–orbit coupling", "program": "dft", "known_error": "We have no test on compounds of ytterbium, and in our tests on 54 other crystals with direct gaps over 1.2 eV, it missed the refractive index measured below the gap by 3% on average."}, "notes": ["The onsets share the error of HSE06's gap. In our tests on two compounds of divalent ytterbium, HSE06's gap without spin–orbit coupling was 0.3 and 0.85 eV narrower than the measured one.", "HSE06 puts ytterbium's filled 4f levels too high, so a gap that starts from them is too narrow, and far too narrow with the coupling.", "The remaining notes are on the crystal's structure and ground state.", "r²SCAN binds trivalent Yb too weakly, by about 0.6 eV for each Yb atom beyond its usual error, and divalent YbCl₂ by 0.4, in our tests against measurement.", "r²SCAN puts ytterbium's filled 4f states too high, so the real gap may be much wider than r²SCAN's.", "With spin–orbit coupling a gap in r²SCAN is usually too narrow, so it needn't be nearer the real one than the gap without."], "caution": "Some of these results are doubtful; see the notes after them.", "structure": {"cell": {"a": 6.945, "b": 7.065, "c": 7.18, "alpha": 88.8, "beta": 85.22, "gamma": 75.53}, "sites": [["Yb", "1a", 0, 0, 0], ["Yb", "1a", 0.018, 0.0092, 0.5103], ["Yb", "1a", 0.4742, 0.1081, 0.2485], ["Yb", "1a", 0.4966, 0.1159, 0.7583], ["Si", "1a", 0.1354, 0.4442, 0.935], ["Si", "1a", 0.2219, 0.4489, 0.5203], ["Si", "1a", 0.3262, 0.6705, 0.1818], ["Si", "1a", 0.4093, 0.6725, 0.7703], ["Si", "1a", 0.6336, 0.4541, 0.4359], ["Si", "1a", 0.7124, 0.4507, 0.0203], ["Si", "1a", 0.8318, 0.6631, 0.6881], ["Si", "1a", 0.9123, 0.6659, 0.2702], ["O", "1a", 0.2247, 0.2247, 0.0072], ["O", "1a", 0.232, 0.2195, 0.5076], ["O", "1a", 0.2598, 0.8933, 0.2547], ["O", "1a", 0.2657, 0.889, 0.7551], ["O", "1a", 0.678, 0.233, 0.0064], ["O", "1a", 0.6896, 0.2318, 0.5105], ["O", "1a", 0.8026, 0.895, 0.2596], ["O", "1a", 0.8147, 0.8831, 0.7604], ["N", "1a", 0.0022, 0.6193, 0.4914], ["N", "1a", 0.1141, 0.6236, 0.1025], ["N", "1a", 0.2884, 0.4887, 0.7416], ["N", "1a", 0.399, 0.4964, 0.3535], ["N", "1a", 0.4989, 0.6327, 0.9904], ["N", "1a", 0.6154, 0.6294, 0.6089], ["N", "1a", 0.7807, 0.4952, 0.2404], ["N", "1a", 0.9, 0.4847, 0.8579]], "relaxed_in": "r²SCAN", "starting_structure": "a guess, made by putting other elements into another crystal's structure, and relaxing or resizing it with learned potentials"}, "values": {"refractive_index_at_long_wavelengths": 1.93, "electronic_permittivity": 3.73, "refractive_index_at_589_nm": 2.03, "refractive_index_at_589_nm_by_polarisation": {"perpendicular to the ac plane": 1.99, "at 7° from a": 2.01, "nearly perpendicular to the ab plane": 2.1}, "birefringence_at_long_wavelengths": 0.063, "birefringence_at_589_nm": 0.11, "abbe_number": null, "onset_of_direct_absorption_at_1_per_μm_eV": 2.35, "onset_above_band_gap_eV": 0.05, "onset_of_direct_absorption_at_10_per_μm_eV": 3.54, "direct_absorption_at_589_nm_per_μm": 0, "efficiency_of_an_ideal_solar_cell_0.5_μm_thick_by_direct_absorption_percent": 14.9}, "ground_state": {"method": "r²SCAN", "program": "dft", "energy_above_hull_meV_per_atom": 25, "magnetic_order": "none"}, "notes_on_the_results": {"notes": ["The shift to HSE06's gap, of 2.05 eV, is probably set by d or f levels. It would then be false for the other transitions, and this spectrum far from the real one.", "Every transition is moved up by 2.05 eV, which makes the least direct gap 2.29 eV, as in HSE06. That is also its band gap.", "The transition across r²SCAN's least direct gap, at Γ, is weak: its Kane energy 2|p|²/m is 0.02 eV, as a mean over polarisations. That is summed over the 17 transitions within about 0.03 eV of the lowest. No transition at that point up to 3.0 eV higher has a mean Kane energy of 1 eV.", "Some polarisation reaches 1 per μm at 2.32 eV, and at 2.43 eV all of them do, a spread of 0.12 eV. The first polarisation lies at 34° from c and the last nearly perpendicular to the ac plane, 87° apart.", "Up to 9 eV, the mean ε₂, smoothed by 0.1 eV, has peaks of 2.3 at 3.7 eV and 1.2 at 4.8 eV.", "The mean index rises by 0.1064 from 656 to 486 nm, for an Abbe number of 9.7, which doesn't count, since the crystal absorbs at or near those wavelengths.", "The mean indices, the absorption, its onsets and the efficiency are from n and k averaged over the three principal polarisations, whose permittivities are the eigenvalues of the complex tensor. The electronic permittivity is the mean of those eigenvalues in the static limit, and so needn't be the mean index squared.", "Sunlight (AM1.5G) offers 9.1 mA/cm² above the band gap of 2.29 eV, of which a film 500 nm thick on a mirror, with no reflection at its front, absorbs 8.1. With only the radiative loss of a perfect absorber with that gap, a film's efficiency would be 14.9%. That is as uncertain as the absorption near the edge.", "The shift exceeds the gap that it corrects, so the strength of the absorption near the edge is uncertain. r²SCAN misplaces the f levels of Yb, so the transitions from or to them are unreliable.", "Spin–orbit coupling, which is left out, narrows the least direct gap by 0.61 eV, and may move the onsets by as much. The absorption at 589 nm could then be much stronger. A solar cell's efficiency could be far from this one."]}, "run_times": {"this_property": ["HSE06 single point with band energies (28 atoms, 48 k-points, bands at 4 k-points): 5.5 min on 32 vCPUs (Intel Xeon).", "r²SCAN single point with independent-particle optics (28 atoms, 96 k-points, 48-point k-mesh for the optics, 205 bands, k·p interpolation between the k-points): 1.7 min on 16 vCPUs (Intel Xeon).", "r²SCAN single point with independent-particle optics (28 atoms, 96 k-points, 1 k-point for the optics, 52 empty bands): 2.0 min on 16 vCPUs (Intel Xeon).", "Together these used 4.0 vCPU-hours."]}}